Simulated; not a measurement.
{"formula": "Cr3Ir5", "space_group": "I4/mmm", "property": "magnetocrystalline anisotropy and orbital moments", "method": {"name": "r²SCAN with spin–orbit coupling, in the projected form, by second variation, summed by tetrahedra", "program": "dft", "known_error": "On 20 ferromagnetic metals in our tests, given their measured structures and orders, it had the measured easy direction for 16 and the anisotropy constant within a factor of two for 10, but another order can reverse its sign. r²SCAN has no unique form for spins that can tilt. On 60 random magnets with small cells, in the DFT code but with smearing, older PAW data and coarser k-meshes, the spin–orbit part in its multicollinear form, which we trust less, differed from the projected form's by a median of 21%, and had the other sign for 6. In the projected form, second variation came within 10% of self-consistent runs for 56 of the 58 of those that had both."}, "notes": ["With so heavy an element, second variation can be a third off a self-consistent result.", "The anisotropy is for 0 K, and includes the dipolar energy. We haven't tested the orbital moments against measurements.", "The remaining notes are on the crystal's structure and ground state.", "r²SCAN can give a metal moments that are too large, or that the real one lacks, and can choose the wrong order.", "r²SCAN's large moments on Cr made several metals' volumes over 5% too large in our tests."], "values": {"anisotropy_constant_MJ_per_m3": -18.6, "anisotropy_energy_meV_per_magnetic_atom": -4.3, "easy_plane_at_right_angles_to": "c", "direction_is_clear_of_the_k_point_error": true, "orbital_moments_μB": {"spins along c": {"Cr1": 0.046, "Cr2": 0.016, "Ir1": 0.104, "Ir2": 0.049}, "spins along a": {"Cr1": 0.04, "Cr2": 0.064, "Ir1": 0.102, "Ir2": 0.047}}}, "structure": {"cell": {"a": 3.808, "c": 15.135}, "sites": [["Cr", "2a", 0, 0, 0], ["Cr", "4e", 0, 0, 0.2477], ["Ir", "2b", 0, 0, 0.5], ["Ir", "8g", 0, 0.5, 0.1252]], "relaxed_in": "r²SCAN", "starting_structure": "a calculated one from the Alexandria database"}, "ground_state": {"method": "r²SCAN", "program": "dft", "energy_above_hull_meV_per_atom": 0, "magnetic_order": "antiferromagnetic"}, "notes_on_the_results": {"notes": ["In the calculated order, spins are opposed in all of the Cr2–Cr2 pairs at 2.69 Å and in none of the Cr1–Cr2 pairs at 3.75 Å. An element's sites are numbered as they come in the structure. The real crystal's pattern can be another.", "Spin–orbit coupling is added to the collinear state by second variation. In r²SCAN the spin moments within atomic spheres are Cr1 ±2.43, Cr2 ±2.63, Ir1 ±0.46, Ir2 ±0.20 μB. The magnetic atoms are taken to be those of Cr1 and Cr2.", "The spins lie in the plane at right angles to c. Along c they cost 4.25 meV per magnetic atom more, so K = −18.62 MJ/m³, to within about 0.23 from the k-points and how they are summed.", "In meV per magnetic atom, the energy along a less that along c is made of −4.18 from spin–orbit coupling in second variation with smearing, −0.10 from removing the smearing and +0.03 from the dipolar fields between the atoms (without a sample's shape). Half the change in each element's spin–orbit energy is Cr +0.18, Ir −4.38. That splits what two elements cause together equally between them, and would add up to the first part if second order were exact.", "Orbital moments are means over a site's atoms, projected on orthogonalised (Löwdin) atomic orbitals, in second variation, and positive where parallel to the atom's spin.", "The dipolar part is summed over the spin density of the run without spin–orbit coupling. It leaves out each atom's field on itself, taking an atom to be all the points that lie nearest to it.", "In its projected form, r²SCAN sees the spin density only along the direction that is being tested, so a tilt of the spins away from that direction has no exchange field.", "The finest k-mesh has 1,600 points. The directions' energies are summed on it by tetrahedra, which have no smearing but converge more slowly with the k-mesh. The density, the spin and orbital moments and the elements' shares have a Gaussian smearing of 0.1 eV. The PAW data and the cutoff, of 627 eV, are the defaults of the DFT code."]}, "run_times": {"this_property": ["r²SCAN single point (16 atoms, 200 k-points, spin-polarised): 17 s on 8 vCPUs (Intel Xeon).", "NumPy and SciPy, dipolar sum over the spin density: 4 s on 8 vCPUs (Intel Xeon).", "r²SCAN single point with force-theorem magnetic anisotropy, continued from the converged state (16 atoms, 200 k-points, 1,600-point k-mesh for the non-self-consistent bands, spin-polarised): 4.6 min on 8 vCPUs (Intel Xeon).", "Together these used 40 vCPU-minutes."]}}